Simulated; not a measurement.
{"title": "HF turning NH₂ into NH₃, with H₂O as the proton's relay, on AlN(0001), with NH₂ on three in four of the top Al atoms and NH₃ on the rest", "sort": "an anion's removal by an acid", "process": "chemical etching, by neutral molecules or atoms in a vacuum, with no ions, light or solvent", "equation": "*Al + *NH₂ + HF(g) + H₂O(g) → *Al–F + H₂O(g) + NH₃(g)", "notation": "A star marks an atom that is bound to the rest of the solid, a dot a dangling bond, and (g) one molecule or atom in the gas.", "surface": "AlN(0001), with NH₂ on three in four of the top Al atoms and NH₃ on the rest.", "molecules": ["HF, hydrogen fluoride", "H₂O, water"], "series": [{"series": "A molecule parts over two of the surface's atoms (the proton's relay: H₂O; the surface: AlN(0001), with NH₂ on three in four of the top Al atoms and NH₃ on the rest; the atoms to which its halves are drawn: Al and NH₂)", "what_changes": "the etchant", "here": "HF"}, {"series": "A molecule parts over two of the surface's atoms (the etchant: HF; the surface: AlN(0001), with NH₂ on three in four of the top Al atoms and NH₃ on the rest; the atoms to which its halves are drawn: Al and NH₂)", "what_changes": "the proton's relay", "here": "H₂O"}, {"series": "A molecule parts over two of the surface's atoms (the etchant: HF; the proton's relay: H₂O; the atoms to which its halves are drawn: a cation and NH₂)", "what_changes": "the surface and its site", "here": "AlN(0001), with NH₂ on three in four of the top Al atoms and NH₃ on the rest; Al and NH₂"}], "method": {"slab": "The slab was cut from the bulk crystal, with 4 bilayers, and H on three in four of the back's N atoms, which fills its bands. The lowest 2 bilayers and those H are held. The best arrangements from annealing with the learned potential PET-MAD-S were at most 0.01 eV lower in DFT. For this record DFT relaxed all but the 57 held atoms of the slab's 144 (Al₄₈N₆₀H₃₆), in a periodic cell of 10.75 by 10.75 Å at 120° (1.00 nm²) that is 27.5 Å high. The cell's sides and the held atoms' places were set beforehand, with our DFT code, another plane-wave PAW code.", "dft": "Plane-wave PAW DFT in VASP 6.6.1, with a cutoff of 500 eV, the Γ point alone, Gaussian smearing of 0.01 eV and a dipole correction. Each gas is one molecule in a box, at the same cutoff. The PAW datasets are VASP's Al, F_GW_new, H_GW, N_GW_new and O_GW_new, whose projectors are applied in real space on slabs. Structures were converged on r²SCAN+rVV10's own forces, to 0.03 eV/Å unless a doubt says otherwise, by our optimiser, in which a learned potential only chooses the next point. Each energy is then a single point from a fresh start, with its total moment held at a whole number. Where a closed shell on a slab had orbitals that polarise easily, or a narrow gap, a start with opposed moments was tried too, and a triplet if that won, if the gap was narrow or, in r²SCAN+rVV10, if one atom had filled and empty levels close together. A molecule with a small gap was tried at other total moments. Other methods began from r²SCAN+rVV10's moments, and on a slab kept an open shell's total. The lowest state is given, and that search can miss a lower one. The values in HSE06-D3(BJ), rev-vdW-DF2 and RPBE are such single points on r²SCAN+rVV10's structures, and not those methods' own minima or saddles. RPBE has no dispersion term, so can put a state that dispersion binds, as it does a large adsorbed molecule, far too high. Short launches in RPBE start each run, seed its spins, and print the charges of r²SCAN+rVV10's orbitals, which they then hold still. Their energies and forces, of which VASP can warn, aren't used. HSE06's exact exchange is on VASP's coarser grid (PRECFOCK = Fast), which by an estimate puts about 1% of such cases off by 0.02 to 0.05 eV, or over 10% of a small value.", "search": "Paths were searched with the potential PET-MAD (PET-MAD-S 1.6, learned from r²SCAN without spin), with D3(BJ) added. From 5 choices of reacting atoms it relaxed 216 poses with the bonds half made, tried to climb from 33 of them to saddles, and drove the bonds from 16 other starts, and found 35 paths, repeats included. The choices were of these sorts: over two bonded atoms; over two atoms that aren't bonded. 9 of the lowest paths were then tried in DFT. The record gives one that runs downhill from the gas if there is one, and otherwise the lowest, preferring those without side reactions. Each saddle has a negative curvature in DFT, and was followed down on both sides. A lower path, or another reaction altogether, may exist. Any barrier between the gas and the path's start wasn't searched for in DFT. Beside those counts, a second search from 40 new starts, with another learned potential, offered DFT two further paths. The lowest product was also sought by a second search, from new starts.", "zero_point_terms": "They are harmonic, from the vibrations of 18 atoms at and around the reacting bonds, with all the others held. DFT's are from central differences of 0.03 Å, which soften the turning of an X–H, so that a free H₂'s or HF's reads up to about 200i cm⁻¹. "}, "known_errors": ["This sort of step hasn't been checked against measurements. Where 17 saddles from the same search were set against experiments, mostly for small molecules on silicon and metals, r²SCAN+rVV10's energy from the gas was off by 0.38 eV on average (70% of their mean size), and too low in 16. These checks, and any counts of repeated searches, are from calculations in our DFT code, another code. The quickest 26 of 28 steps that were searched afresh in both codes had the same sort of outcome, though in one a search found only a part of the path. Their r²SCAN+rVV10 barriers and other energies differed by a mean 0.018 eV (under 2%), and by at most 0.05 eV but for two reaction energies (0.13 and 0.28 eV), whose searches probably found different products. The other 2 weren't compared.", "In a random 44 steps with a whole barrier, a harder search from another seed moved that by a mean 0.04 eV (3%), and lowered no highest saddle by over 0.05 eV, but in two it found only a barrier 0.3 or 0.5 eV (5 or 48%) higher. Of eight with a partial or stray path, it lowered one by 1.05 eV (75% of those barriers' mean). Of 11 with no barrier, it gave a saddle in one. ", "Energies are electronic ones, extrapolated to no smearing, with no zero-point, thermal or entropy terms and no spin–orbit coupling. They hold for this slab and coverage, and the slab's size wasn't varied for this case."], "doubts": ["Some of these results are doubtful; see the notes after them."], "reacting_bonds": {"mechanism_searched": "The molecule's F goes to Al. Its H goes to NH₂, which leaves as NH₃. The proton goes by way of H₂O, which takes it and gives up one of its own.", "site_and_mechanism": "over two atoms that aren't bonded", "bonds_to_form": ["Al86–F145", "O147–H146", "N133–H148"], "bonds_to_break": ["F145–H146", "O147–H148"], "bonds_free_to_break_or_stay": ["N133–Al93"]}, "outcome": "Two saddles were found on the path.", "values": [{"quantity": "barrier", "definition": "The energy of saddle 2 less that of intermediate 2. It's the path's largest rise from a minimum to a later saddle.", "eV": {"r²SCAN+rVV10": 1.57, "HSE06-D3(BJ)": 1.61, "rev-vdW-DF2": 1.61, "RPBE": 1.93}, "agreement": "The slab's 3 methods with dispersion span 0.04 eV, or 3% of r²SCAN+rVV10's value.", "zero_point_term_to_add_eV": {"r²SCAN+rVV10": 0.03}}, {"quantity": "saddle's energy from the gas", "definition": "The energy of saddle 2 less that of the reactants apart. It's negative where the saddle lies below the gas's level.", "eV": {"r²SCAN+rVV10": 0.2, "HSE06-D3(BJ)": 0.39, "rev-vdW-DF2": 0.35, "RPBE": 1.3}, "agreement": "The slab's 3 methods with dispersion agree on the sign, and span 0.19 eV, or 95% of r²SCAN+rVV10's value. RPBE, without dispersion, has the same sign as r²SCAN+rVV10.", "zero_point_term_to_add_eV": {"r²SCAN+rVV10": 0.27}}, {"quantity": "reverse barrier", "definition": "The energy of saddle 1 less that of intermediate 2. It's the largest such rise on the way back from the path's end.", "eV": {"r²SCAN+rVV10": 0.42, "HSE06-D3(BJ)": 0.45, "rev-vdW-DF2": 0.44, "RPBE": 0.42}, "agreement": "The slab's 3 methods with dispersion span 0.03 eV, or 7% of r²SCAN+rVV10's value.", "zero_point_term_to_add_eV": {"r²SCAN+rVV10": -0.16}}, {"quantity": "largest rise", "definition": "Each method's own largest rise from one state to a later one, between the reactants and the products, among the states that it calculated. In r²SCAN+rVV10 it's from intermediate 2 to saddle 2.", "eV": {"r²SCAN+rVV10": 1.57, "HSE06-D3(BJ)": 1.61, "rev-vdW-DF2": 1.61, "RPBE": 1.97}, "agreement": "The slab's 3 methods with dispersion span 0.04 eV, or 3% of r²SCAN+rVV10's value.", "zero_point_term_to_add_eV": {"r²SCAN+rVV10": 0.03}}, {"quantity": "adsorption energy", "definition": "The energy of the adsorbed complex less that of the reactants apart. It's negative where the gas binds, before it reacts. Only places near the reacting sites were searched.", "eV": {"r²SCAN+rVV10": -1.13, "HSE06-D3(BJ)": -1.01, "rev-vdW-DF2": -1.02, "RPBE": -0.48}, "agreement": "The slab's 3 methods with dispersion agree on the sign, and span 0.12 eV, or 11% of r²SCAN+rVV10's value. RPBE, without dispersion, has the same sign as r²SCAN+rVV10.", "zero_point_term_to_add_eV": {"r²SCAN+rVV10": 0.18}}, {"quantity": "reaction energy", "definition": "The energy of the products apart less that of the reactants apart. It's negative where the step releases energy. The surface after was relaxed from this path's end, and may not be in its lowest form.", "eV": {"r²SCAN+rVV10": -1.71, "HSE06-D3(BJ)": -1.55, "rev-vdW-DF2": -1.66, "RPBE": -1.95}, "agreement": "The slab's 3 methods with dispersion agree on the sign, and span 0.16 eV, or 9% of r²SCAN+rVV10's value. RPBE, without dispersion, has the same sign as r²SCAN+rVV10.", "zero_point_term_to_add_eV": {"r²SCAN+rVV10": 0.01}}, {"quantity": "reaction energy before anything leaves", "definition": "The energy of the path's end less that of the reactants apart.", "eV": {"r²SCAN+rVV10": 0.14, "HSE06-D3(BJ)": 0.35, "rev-vdW-DF2": 0.35, "RPBE": 1.34}, "agreement": "The slab's 3 methods with dispersion agree on the sign, and span 0.21 eV, or 150% of r²SCAN+rVV10's value. RPBE, without dispersion, has the same sign as r²SCAN+rVV10.", "zero_point_term_to_add_eV": {"r²SCAN+rVV10": 0.28}}, {"quantity": "desorption energy of what leaves", "definition": "The energy of the products apart less that of the path's end. It includes the surface's relaxation afterwards, and no barrier to it was searched for.", "eV": {"r²SCAN+rVV10": -1.85, "HSE06-D3(BJ)": -1.9, "rev-vdW-DF2": -2.0, "RPBE": -3.29}, "agreement": "The slab's 3 methods with dispersion agree on the sign, and span 0.15 eV, or 8% of r²SCAN+rVV10's value. RPBE, without dispersion, has the same sign as r²SCAN+rVV10.", "zero_point_term_to_add_eV": {"r²SCAN+rVV10": -0.28}}], "rate_constants": {"about": "log₁₀ of rates in s⁻¹ over one saddle at one site, by harmonic transition-state theory. Each takes its method's energies, and r²SCAN+rVV10's quantum vibrations of the atoms that the zero-point terms cover, with those under 50 cm⁻¹ raised to that. The spread is that of the methods with dispersion. It isn't the whole error, since tunnelling, other paths, anharmonic motion and the other atoms' entropy are left out. None is given where a barrier is too low for the theory, or from a molecule that the method binds by under 3kT. They haven't been checked against measurements, and aren't rates of growth or etching.", "tables": [{"of": "From intermediate 2 over saddle 2.", "rates": [{"celsius": 25, "log10_per_second": {"r²SCAN+rVV10": -14.6, "HSE06-D3(BJ)": -15.2, "rev-vdW-DF2": -15.3, "RPBE": -20.7}, "spread_in_decades": 0.7}, {"celsius": 250, "log10_per_second": {"r²SCAN+rVV10": -2.9, "HSE06-D3(BJ)": -3.3, "rev-vdW-DF2": -3.3, "RPBE": -6.4}, "spread_in_decades": 0.4}, {"celsius": 600, "log10_per_second": {"r²SCAN+rVV10": 3.2, "HSE06-D3(BJ)": 3.0, "rev-vdW-DF2": 3.0, "RPBE": 1.1}, "spread_in_decades": 0.2}]}]}, "notes": ["Where two minima follow each other on the path, the saddle between them wasn't located. They can differ in conformation or in bonding.", "A separate search over sites and conformers found no product of this equation alone that lies more than 0.05 eV below this path's."], "states": {"about": "All of these are r²SCAN+rVV10's, unless a key names another method. An atom's number is its place in the cell, and a bonded neighbour is any atom within about 1.3 times the sum of the covalent radii, which at a saddle can be a mere contact. Energies count from the surface before the step, with any arriving gas far away. An imaginary wavenumber is from DFT's curvature along a direction that the optimiser's model gave, so its size is roughly a lower limit. Stiff vibrations are the harmonic ones above 1300 cm⁻¹, of the atoms around the reacting bonds alone. A slab's gap and edges are those of the whole thin slab at its k-points, surface states and underside included, so they aren't the material's own. Where a molecule has no bound empty level, its LUMO is a state of its box. The dipole is the whole cell's, and is positive where its positive end is on top. Bader's charges are from VASP's smooth valence density, in basins that critic2 found, and in tests lay up to 0.23 e from those of our DFT code (about 6% of Si's, and 10% of H's). ", "in_order": [{"state": "the surface before the step", "is": "a minimum", "lengths_Å": {"N133–Al93": 1.85}, "stiff_vibrations_per_cm": [1486, 1606, 3388, 3481, 3518, 3586], "bonded_neighbours_Å": {"Al86": "N110 1.86, N77 1.89, N73 1.89, N74 1.90", "Al93": "N133 1.85, N77 1.90, N81 1.90, N80 1.90", "N133": "H135 1.01, H134 1.01, Al93 1.85"}, "bader_charges_e": {"Al86": 2.41, "Al93": 2.41, "N133": -1.6}, "gap_eV": {"r²SCAN+rVV10": 2.84, "HSE06-D3(BJ)": 3.42}, "band_edges_from_the_vacuum_eV": {"r²SCAN+rVV10": {"highest_filled": -5.24, "lowest_empty": -2.39}, "HSE06-D3(BJ)": {"highest_filled": -5.89, "lowest_empty": -2.47}}, "dipole_e_Å": -0.87}, {"state": "the first arriving gas", "is": "a molecule of HF", "lengths_Å": {"F145–H146": 0.92}, "stiff_vibrations_per_cm": [4055], "bonded_neighbours_Å": {"F145": "H146 0.92", "H146": "F145 0.92"}, "bader_charges_e": {"F145": -0.77, "H146": 0.77}, "homo_lumo_gap_eV": {"r²SCAN+rVV10": 9.72, "HSE06-D3(BJ)": 10.73}}, {"state": "the second arriving gas", "is": "a molecule of H₂O", "lengths_Å": {"O147–H148": 0.96}, "stiff_vibrations_per_cm": [1629, 3778, 3882], "bonded_neighbours_Å": {"O147": "H148 0.96, H149 0.96", "H148": "O147 0.96"}, "bader_charges_e": {"O147": -1.25, "H148": 0.62}, "homo_lumo_gap_eV": {"r²SCAN+rVV10": 7.19, "HSE06-D3(BJ)": 7.95}}, {"state": "the adsorbed complex", "is": "a minimum off the path, the lowest that was found with the gas whole, which may lie at another site", "energy_eV": -1.13, "lengths_Å": {"O147–H146": 1.51, "F145–H146": 0.98, "O147–H148": 1.02, "H148–N110": 1.7, "F145–H117": 2.21}, "bonded_neighbours_Å": {"N110": "H112 1.02, H111 1.03, Al86 1.90", "H117": "N116 1.01", "F145": "H146 0.98", "H146": "F145 0.98", "O147": "H149 0.96, H148 1.02", "H148": "O147 1.02"}, "bader_charges_e": {"N110": -1.63, "H117": 0.42, "F145": -0.83, "H146": 0.76, "O147": -1.29, "H148": 0.65, "sum over the atoms from the gas": -0.09}, "gap_eV": {"r²SCAN+rVV10": 2.73, "HSE06-D3(BJ)": 3.34}, "dipole_e_Å": -1.08}, {"state": "the path's start", "is": "a minimum", "energy_eV": -0.96, "lengths_Å": {"Al86–F145": 4.8, "O147–H146": 1.5, "N133–H148": 1.54, "F145–H146": 0.99, "O147–H148": 1.06, "N133–Al93": 1.88}}, {"state": "saddle 1", "is": "a saddle", "energy_eV": -0.95, "lengths_Å": {"Al86–F145": 4.66, "O147–H146": 1.41, "N133–H148": 1.35, "F145–H146": 1.02, "O147–H148": 1.17, "N133–Al93": 1.89}, "angles_deg": {"H146–F145–Al86": 82, "F145–H146–O147": 170, "H148–O147–H146": 95, "O147–H148–N133": 171, "Al93–N133–H148": 141}, "imaginary_wavenumber_per_cm": 309, "bonded_neighbours_Å": {"Al86": "N110 1.84, N77 1.89, N74 1.90, N73 1.90", "Al93": "N133 1.89, N81 1.89, N77 1.89, N80 1.90", "N133": "H134 1.03, H135 1.03, H148 1.35, Al93 1.89", "F145": "H146 1.02", "H146": "F145 1.02", "O147": "H149 0.96, H148 1.17", "H148": "O147 1.17, N133 1.35"}, "bader_charges_e": {"Al86": 2.41, "Al93": 2.41, "N133": -1.62, "F145": -0.82, "H146": 0.73, "O147": -1.27, "H148": 0.59}, "gap_eV": {"r²SCAN+rVV10": 2.71, "HSE06-D3(BJ)": 3.29}, "dipole_e_Å": -1.29}, {"state": "intermediate 1", "is": "a minimum", "energy_eV": -1.31, "lengths_Å": {"Al86–F145": 4.27, "O147–H146": 1.01, "N133–H148": 1.02, "F145–H146": 1.54, "O147–H148": 2.17, "N133–Al93": 1.91}}, {"state": "intermediate 2", "is": "a minimum", "energy_eV": -1.37, "lengths_Å": {"Al86–F145": 4.13, "O147–H146": 1.0, "N133–H148": 1.02, "F145–H146": 1.64, "O147–H148": 2.1, "N133–Al93": 1.93}, "bonded_neighbours_Å": {"Al86": "N110 1.81, N77 1.90, N73 1.90, N74 1.90", "Al93": "N77 1.87, N81 1.88, N80 1.89, N133 1.93", "N133": "H148 1.02, H135 1.04, H134 1.05, Al93 1.93", "F145": "none", "H146": "O147 1.00", "O147": "H149 0.96, H146 1.00", "H148": "N133 1.02"}, "bader_charges_e": {"Al86": 2.41, "Al93": 2.41, "N133": -1.56, "F145": -0.83, "H146": 0.69, "O147": -1.33, "H148": 0.5}, "gap_eV": {"r²SCAN+rVV10": 2.51, "HSE06-D3(BJ)": 3.11}, "dipole_e_Å": -1.32}, {"state": "saddle 2", "is": "a saddle", "energy_eV": 0.2, "lengths_Å": {"Al86–F145": 2.26, "O147–H146": 0.99, "N133–H148": 1.01, "F145–H146": 1.69, "O147–H148": 2.75, "N133–Al93": 1.97}, "angles_deg": {"H146–F145–Al86": 124, "F145–H146–O147": 164, "H148–O147–H146": 99, "O147–H148–N133": 121, "Al93–N133–H148": 117}, "bonded_neighbours_Å": {"Al86": "N110 1.89, N77 1.91, N73 1.94, N74 1.95, F145 2.26", "Al93": "N81 1.87, N77 1.87, N80 1.89, N133 1.97", "N133": "H148 1.01, H134 1.03, H135 1.07, Al93 1.97", "F145": "Al86 2.26", "H146": "O147 0.99", "O147": "H149 0.96, H146 0.99", "H148": "N133 1.01"}, "bader_charges_e": {"Al86": 2.43, "Al93": 2.41, "N133": -1.53, "F145": -0.86, "H146": 0.67, "O147": -1.3, "H148": 0.44}, "gap_eV": {"r²SCAN+rVV10": 2.81, "HSE06-D3(BJ)": 3.41}, "dipole_e_Å": -0.75, "other_bonds_since_the_reactants": "Al90–N110 formed"}, {"state": "the path's end", "is": "a minimum", "energy_eV": 0.14, "lengths_Å": {"Al86–F145": 1.89, "O147–H146": 0.98, "N133–H148": 1.01, "F145–H146": 1.78, "O147–H148": 2.97, "N133–Al93": 1.97}, "bonded_neighbours_Å": {"Al86": "F145 1.89, N77 1.92, N110 1.93, N74 1.97, N73 1.97", "Al93": "N81 1.87, N77 1.87, N80 1.89, N133 1.97", "N133": "H148 1.01, H134 1.03, H135 1.07, Al93 1.97", "F145": "Al86 1.89", "H146": "O147 0.98", "O147": "H149 0.96, H146 0.98", "H148": "N133 1.01"}, "bader_charges_e": {"Al86": 2.45, "Al93": 2.41, "N133": -1.5, "F145": -0.88, "H146": 0.67, "O147": -1.3, "H148": 0.42}, "gap_eV": {"r²SCAN+rVV10": 2.78, "HSE06-D3(BJ)": 3.43}, "dipole_e_Å": -0.66, "other_bonds_since_the_reactants": "Al90–N110 formed"}, {"state": "the surface after the step", "is": "a minimum", "lengths_Å": {"Al86–F145": 1.72}, "stiff_vibrations_per_cm": [1542, 3505, 3589], "bonded_neighbours_Å": {"Al86": "F145 1.72, N77 1.87, N73 1.88, N74 1.88", "Al93": "N110 1.85, N80 1.89, N77 1.90, N81 1.90", "F145": "Al86 1.72"}, "bader_charges_e": {"Al86": 2.43, "Al93": 2.41, "F145": -0.88}, "gap_eV": {"r²SCAN+rVV10": 2.65, "HSE06-D3(BJ)": 3.25}, "band_edges_from_the_vacuum_eV": {"r²SCAN+rVV10": {"highest_filled": -5.42, "lowest_empty": -2.77}, "HSE06-D3(BJ)": {"highest_filled": -6.06, "lowest_empty": -2.81}}, "dipole_e_Å": -1.07, "other_bonds_since_the_reactants": "Al93–N110 formed, and Al86–N110 parted"}, {"state": "the first leaving gas", "is": "a molecule of H₂O", "lengths_Å": {"O147–H146": 0.96}, "stiff_vibrations_per_cm": [1636, 3783, 3887], "bonded_neighbours_Å": {"H146": "O147 0.96", "O147": "H146 0.96, H149 0.96"}, "bader_charges_e": {"H146": 0.61, "O147": -1.24}, "homo_lumo_gap_eV": {"r²SCAN+rVV10": 7.19, "HSE06-D3(BJ)": 7.96}}, {"state": "the second leaving gas", "is": "a molecule of NH₃", "lengths_Å": {"N133–H148": 1.01}, "stiff_vibrations_per_cm": [1662, 1662, 3443, 3565, 3565], "bonded_neighbours_Å": {"N133": "H148 1.01, H134 1.01, H135 1.01", "H148": "N133 1.01"}, "bader_charges_e": {"N133": -1.2, "H148": 0.39}, "homo_lumo_gap_eV": {"r²SCAN+rVV10": 6.21, "HSE06-D3(BJ)": 6.76}}]}, "structures": {"about": "Positions in Å of the reacting groups and the atoms that hold them, with the vacuum along +z. The minima and saddles are r²SCAN+rVV10's. The slab is periodic in its plane, so two bonded atoms may be printed a cell apart.", "the path's start": "N73 -1.80 6.22 14.43; N74 -1.80 9.31 14.43; N77 0.90 7.75 14.47; N80 3.58 9.32 14.44; N81 0.90 10.86 14.45; Al86 -0.90 7.76 15.07; Al93 1.79 9.31 15.07; N110 -0.89 7.68 16.91; N133 1.86 9.28 16.95; H134 1.98 8.29 17.17; H135 2.78 9.70 17.17; F145 0.58 7.21 19.59; H146 0.56 8.19 19.52; O147 0.57 9.65 19.17; H148 1.10 9.60 18.24; H149 1.14 10.11 19.79", "saddle 1": "N73 -1.80 6.22 14.43; N74 -1.80 9.31 14.44; N77 0.90 7.75 14.47; N80 3.58 9.32 14.44; N81 0.90 10.86 14.45; Al86 -0.90 7.76 15.07; Al93 1.78 9.31 15.06; N110 -0.91 7.71 16.91; N133 1.90 9.28 16.94; H134 1.99 8.28 17.17; H135 2.82 9.69 17.14; F145 0.64 7.42 19.46; H146 0.63 8.44 19.40; O147 0.66 9.81 19.07; H148 1.21 9.65 18.05; H149 1.27 10.24 19.68", "saddle 2": "N73 -1.76 6.24 14.49; N74 -1.86 9.33 14.37; N77 0.91 7.75 14.44; N80 3.59 9.31 14.43; N81 0.91 10.87 14.48; Al86 -0.87 7.84 15.13; Al93 1.78 9.30 15.00; N110 -0.57 9.17 16.43; N133 2.15 9.27 16.94; H134 2.16 8.29 17.26; H135 3.10 9.74 17.08; F145 -1.00 6.96 17.21; H146 -0.55 7.77 18.62; O147 -0.16 8.40 19.26; H148 1.50 9.76 17.54; H149 0.20 7.86 19.97", "the path's end": "N73 -1.77 6.24 14.46; N74 -1.85 9.32 14.40; N77 0.91 7.75 14.46; N80 3.59 9.31 14.43; N81 0.91 10.87 14.48; Al86 -0.86 7.82 15.20; Al93 1.78 9.31 15.00; N110 -0.54 9.25 16.45; N133 2.16 9.29 16.94; H134 2.15 8.33 17.29; H135 3.12 9.75 17.07; F145 -0.97 6.96 16.88; H146 -0.61 7.65 18.48; O147 -0.26 8.19 19.22; H148 1.52 9.83 17.51; H149 0.06 7.55 19.86"}, "notes_on_the_results": {"doubts": ["The slab is undoped, so the field of the crystal's spontaneous polarisation isn't screened by carriers. Its lowest empty level lies at its back, which narrows its gap and can take an adsorbate's electron.", "What leaves is still bonded at the path's end (Al93–N133), yet its leaving costs little or nothing. The surface's rearrangement afterwards probably hides that cost, so the desorption energy and the largest rise may be far too low."]}, "run_times": ["search for the step's paths with the learned potential PET-MAD and D3(BJ) (149 atoms): 10,764 s on 16 vCPUs (AMD EPYC).", "starts for a second search with the learned potential PET-MAD and D3(BJ) (149 atoms): 569 s on 8 vCPUs (AMD EPYC).", "searches for saddles and their ends with a learned potential, and not DFT (149 atoms): 111 s on one shared H100.", "single points on a second search's paths with the learned potential PET-MAD and D3(BJ) (149 atoms): 263 s on 4 vCPUs (AMD EPYC).", "r²SCAN+rVV10 relaxation in VASP, with the learned potential PET-MAD choosing the steps, 13 runs (142 to 149 atoms): 204 to 1,339 s each on 32 vCPUs (AMD EPYC, Intel Xeon).", "r²SCAN+rVV10 single point in VASP, after a rough start in RPBE, 19 runs (142 to 149 atoms): 192 to 339 s each on 32 vCPUs (AMD EPYC, Intel Xeon).", "r²SCAN+rVV10 relaxation of a molecule in VASP, with the learned potential PET-MAD choosing the steps, 5 runs (2 to 4 atoms): 77 to 112 s each on 8 vCPUs (AMD EPYC, Intel Xeon).", "r²SCAN+rVV10 single point of a molecule in VASP, after a rough start in RPBE, 5 runs (2 to 4 atoms): 89 to 98 s each on 8 vCPUs (AMD EPYC, Intel Xeon).", "r²SCAN+rVV10 search for saddles and their ends in VASP, with the learned potential PET-MAD choosing the steps (149 atoms): 7,814 s on 32 vCPUs (Intel Xeon).", "search for the lowest product with the learned potential PET-MAD and D3(BJ), 2 runs (146 to 149 atoms): 317 to 548 s each on 16 vCPUs (AMD EPYC, Intel Xeon).", "first guesses at the step's saddles with the learned potential PET-MAD and D3(BJ) (146 atoms): 732 s on 16 vCPUs (AMD EPYC).", "relaxations with a learned potential, and not DFT (142 atoms): 30 s on one shared H100.", "checks of the proposed structures with the learned potential PET-MAD and D3(BJ) (146 atoms): 32 s on 8 vCPUs (Intel Xeon).", "relaxations with the learned potential PET-MAD and D3(BJ) (142 atoms): 46 s on 8 vCPUs (Intel Xeon).", "rev-vdW-DF2 single point of a molecule in VASP, after a rough start in RPBE, 4 runs (2 to 4 atoms): 32 to 38 s each on 8 vCPUs (AMD EPYC, Intel Xeon).", "RPBE single point of a molecule in VASP, after a rough start in RPBE, 4 runs (2 to 4 atoms): 17 to 20 s each on 8 vCPUs (AMD EPYC, Intel Xeon).", "HSE06-D3(BJ) single point of a molecule in VASP, after a rough start in RPBE, 4 runs (2 to 4 atoms): 25 to 30 s each on 8 vCPUs (AMD EPYC, Intel Xeon).", "rev-vdW-DF2 single point in VASP, after a rough start in RPBE, 7 runs (142 to 149 atoms): 130 to 249 s each on 16 vCPUs (AMD EPYC, Intel Xeon).", "RPBE single point in VASP, after a rough start in RPBE, 7 runs (142 to 149 atoms): 126 to 206 s each on 16 vCPUs (AMD EPYC, Intel Xeon).", "HSE06-D3(BJ) single point in VASP, after a rough start in RPBE, 7 runs (142 to 149 atoms): 286 to 622 s each on 32 vCPUs (AMD EPYC).", "r²SCAN+rVV10 force constants by finite differences in VASP, 7 runs (142 to 149 atoms): 3,287 to 8,023 s each on 32 vCPUs (AMD EPYC, Intel Xeon).", "r²SCAN+rVV10 force constants by finite differences in VASP, 4 runs (2 to 4 atoms): 263 to 451 s each on 8 vCPUs (AMD EPYC, Intel Xeon)."]}